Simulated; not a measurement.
{"formula": "CoInF5", "space_group": "C2/c", "property": "phonon spectrum", "method": {"name": "harmonic phonons by finite displacements in r²SCAN+U", "program": "The DFT code for the forces and phonopy 4.13 for the interpolation, with our own scripts for the force constants and sums", "known_error": "In our tests of r²SCAN on magnetic insulators, mostly with a U, the highest optical frequency at Γ, without any longitudinal shift, was typically 1% from the measured one and at worst 35% (17 crystals), and the entropy, which lacks the spins' part, up to 22% too low (4)."}, "notes": ["The force constants are from frozen waves at 8 distinct wavevectors, on a superlattice that is at least 10 Å across.", "Its magnetic state has less symmetry than its space group, as has any distortion that comes with it, which can split modes, and where it makes two kinds of one named point, the softer is listed.", "The LO–TO splitting is from Born charges and ε∞ found by perturbation theory with PBEsol+U, on the crystal as relaxed in PBEsol+U, with a U of 3.32 eV on Co, so the longitudinal modes and the highest frequency are less sure than the rest.", "The optical frequencies at Γ are without the shift of the longitudinal modes.", "The sums over the modes are given whether or not the crystal survives to each temperature, and leave out anharmonicity, thermal expansion and the spins' part.", "An instability between the calculated wavevectors could be missed, as could a weak one to a uniform strain.", "The Debye temperature is that of a Debye spectrum with the same mean frequency, and can lie far from the usual one, which rests on the sound waves.", "The dispersion's lines are in the reciprocal axes of the conventional cell, and run from Γ up to the wave that doubles the primitive cell. A point with * is interpolated, which is least sure for the lowest branches, and can make a real mode imaginary. At ζ = 0 the longitudinal modes have their shift for that direction. The moments make some equivalent directions unlike. Each line is only one of those, and its indices don't say which.", "Wavevectors q are in the reciprocal axes of the conventional cell.", "The remaining notes are on the crystal's structure and ground state.", "In our tests on five chlorides and bromides, the gap in r²SCAN with a U was up to 1.5 eV too narrow. We have tested no fluoride, whose gap may be several eV too narrow.", "r²SCAN+U can choose the wrong magnetic order, or give one to a crystal that really has none."], "caution": "Some of these results are doubtful; see the notes after them.", "structure": {"cell": {"a": 8.71, "b": 6.543, "c": 7.299, "beta": 113.6}, "sites": [["Co", "4a", 0, 0, 0], ["In", "4e", 0, 0.4513, 0.25], ["F", "4e", 0, 0.1237, 0.25], ["F", "8f", 0.015, 0.3152, 0.9618], ["F", "8f", 0.2469, 0.0408, 0.6348]], "relaxed_in": "r²SCAN+U (U = 2.3 eV on Co)", "starting_structure": "a calculated one from the Alexandria database"}, "values": {"has_imaginary_modes": null, "highest_frequency_cm-1": 645, "optical_frequencies_at_gamma_cm-1": [38, 68, 99, 101, 102, 107, 131, 141, 144, 148, 161, 163, 172, 184, 189, 198, 212, 214, 221, 226, 239, 247, 260, 262, 266, 282, 307, 368, 385, 390, 401, 428, 444, 487, 519, 557, 560, 560, 589], "highest_longitudinal_frequency_at_gamma_cm-1": 645, "frequencies_at_zone_boundary_cm-1": {"q = (1/2, 1/2, 0)": [22, 71, 73, 81, 88, 100, 112, 118, 121, 130, 131, 150, 151, 158, 161, 172, 174, 178, 186, 196, 196, 218, 219, 238, 258, 261, 280, 286, 297, 311, 350, 391, 415, 419, 430, 463, 503, 520, 555, 569, 576, 596], "q = (1, 0, 0)": [47, 62, 80, 84, 99, 100, 105, 118, 124, 131, 140, 150, 153, 156, 168, 174, 178, 183, 188, 190, 197, 211, 221, 239, 253, 259, 261, 271, 308, 333, 383, 390, 400, 414, 439, 476, 492, 519, 555, 555, 580, 586], "q = (0, 0, 1/2)": [62, 62, 69, 69, 77, 77, 92, 92, 120, 120, 135, 135, 150, 150, 178, 178, 194, 194, 207, 207, 222, 222, 240, 240, 255, 255, 269, 269, 292, 292, 381, 381, 413, 414, 441, 441, 502, 502, 564, 564, 590, 590], "q = (1/2, 1/2, 1/2)": [64, 76, 88, 90, 92, 96, 100, 114, 119, 126, 134, 138, 138, 150, 168, 171, 186, 190, 201, 203, 210, 219, 222, 229, 234, 248, 275, 287, 308, 308, 382, 386, 400, 419, 450, 451, 491, 518, 558, 559, 584, 593], "q = (1, 0, 1/2)": [84, 84, 92, 92, 105, 105, 117, 117, 126, 126, 142, 142, 151, 151, 165, 165, 173, 173, 189, 189, 208, 208, 223, 223, 260, 260, 289, 289, 298, 298, 378, 379, 421, 421, 437, 437, 514, 515, 556, 556, 588, 588]}, "dispersion_cm-1": {"(ζ, 0, 0)": {"ζ = 0": [0, 0, 0, 38, 68, 99, 101, 102, 107, 131, 141, 144, 148, 161, 163, 172, 184, 189, 203, 212, 214, 226, 239, 240, 260, 262, 263, 266, 286, 307, 368, 385, 390, 401, 428, 444, 487, 519, 560, 560, 589, 645], "ζ = 1/2*": [34, 41, 52, 80, 89, 92, 107, 111, 127, 136, 137, 140, 144, 153, 163, 170, 185, 187, 192, 198, 212, 216, 230, 251, 253, 259, 270, 287, 288, 308, 384, 389, 395, 401, 424, 452, 509, 519, 555, 563, 573, 620], "ζ = 1": [47, 62, 80, 84, 99, 100, 105, 118, 124, 131, 140, 150, 153, 156, 168, 174, 178, 183, 188, 190, 197, 211, 221, 239, 253, 259, 261, 271, 308, 333, 383, 390, 400, 414, 439, 476, 492, 519, 555, 555, 580, 586]}, "(0, ζ, 0)": {"ζ = 0": [0, 0, 0, 38, 68, 99, 102, 102, 107, 131, 141, 148, 161, 163, 165, 172, 189, 190, 198, 212, 214, 221, 239, 244, 247, 260, 266, 266, 282, 308, 368, 385, 401, 428, 444, 487, 487, 519, 557, 560, 566, 589], "ζ = 1/2*": [53, 66, 76, 80, 92, 96, 112, 116, 120, 121, 127, 138, 153, 154, 165, 170, 180, 194, 196, 198, 208, 217, 219, 225, 233, 239, 284, 302, 304, 312, 350, 379, 415, 430, 457, 482, 486, 520, 555, 556, 574, 585], "ζ = 1": [47, 62, 80, 84, 99, 100, 105, 118, 124, 131, 140, 150, 153, 156, 168, 174, 178, 183, 188, 190, 197, 211, 221, 239, 253, 259, 261, 271, 308, 333, 383, 390, 400, 414, 439, 476, 492, 519, 555, 555, 580, 586]}, "(0, 0, ζ)": {"ζ = 0": [0, 0, 0, 38, 68, 99, 101, 103, 130, 131, 144, 148, 153, 163, 172, 174, 184, 189, 199, 212, 214, 226, 226, 239, 260, 262, 266, 269, 282, 307, 368, 390, 401, 428, 437, 444, 487, 528, 560, 560, 587, 589], "ζ = 1/4*": [34, 44, 45, 66, 70, 87, 96, 103, 110, 137, 141, 145, 147, 158, 159, 185, 192, 195, 202, 209, 214, 231, 231, 234, 258, 260, 266, 275, 281, 302, 372, 386, 408, 427, 429, 447, 492, 517, 561, 564, 588, 590], "ζ = 1/2": [62, 62, 69, 69, 77, 77, 92, 92, 120, 120, 135, 135, 150, 150, 178, 178, 194, 194, 207, 207, 222, 222, 240, 240, 255, 255, 269, 269, 292, 292, 381, 381, 413, 414, 441, 441, 502, 502, 564, 564, 590, 590]}}, "density_of_states": {"bin_width_cm-1": 40, "percent_of_modes": [1, 7, 13, 13, 13, 11, 7, 7, 0, 5, 6, 3, 4, 4, 6, 1, 0]}, "mean_frequency_cm-1": 261, "mean_frequency_by_element_cm-1": {"Co": 229, "In": 179, "F": 283}, "debye_temperature_of_the_mean_frequency_K": 500, "widest_gap_cm-1": 17, "branch_groups": [{"branches": 30, "range_cm-1": [0, 333], "kinetic_energy_percent": {"F": 64, "In": 18, "Co": 18}}, {"branches": 8, "range_cm-1": [350, 540], "kinetic_energy_percent": {"F": 91}}, {"branches": 4, "range_cm-1": [552, 645], "kinetic_energy_percent": {"F": 91}}], "zero_point_energy_meV_per_atom": 48.5, "vibrational_free_energy_meV_per_atom": {"50 K": 48, "100 K": 46, "200 K": 32, "298 K": 9, "600 K": -100, "1000 K": -303}, "vibrational_entropy_J_per_K_mol_atoms": {"50 K": 2.3, "100 K": 7.8, "200 K": 18.2, "298 K": 26.2, "600 K": 42.2, "1000 K": 54.6}, "isochoric_heat_capacity_J_per_K_mol_atoms": {"50 K": 4.9, "100 K": 11.4, "200 K": 18.4, "298 K": 21.3, "600 K": 23.9, "1000 K": 24.6}, "isochoric_specific_heat_at_298_K_J_per_g_K": 0.555, "mean_on_site_force_constant_N_per_m": {"Co": 222, "In": 311, "F": 121}, "rms_displacement_along_one_axis_at_298_K_Å": null, "rms_displacement_along_one_axis_at_0_K_Å": null, "rms_displacement_by_axis_at_298_K_Å": null}, "ground_state": {"method": "r²SCAN+U", "program": "dft", "energy_above_hull_meV_per_atom": 32, "magnetic_order": "antiferromagnetic"}, "notes_on_the_results": {"notes": ["The zone's boundary is listed only where a wave doubles the cell. The softest mode there has 99% of its kinetic energy on F. F moves furthest.", "A mode at Γ or on the zone's boundary is too soft, beside the calculation's noise, to be sure of its frequency or that it's real, so the displacements are unsettled and may be far off, and the sums at 50 to 200 K are less sure than the rest.", "The forces are those of its calculated antiferromagnetic order at 0 K."]}, "run_times": {"this_property": ["r²SCAN+U single point, 207 runs (spin-polarised): from 19 s (28 atoms, 48 k-points) to 2.3 min (56 atoms, 24 k-points) on 16 vCPUs (AMD EPYC), summing to 2.7 h.", "PBEsol+U single point, 3 runs (28 atoms, spin-polarised): from 7 s (24 k-points) to 31 s (120 k-points) on 16 vCPUs (AMD EPYC), summing to 50 s.", "PBEsol+U search for the lowest filling of the orbitals (28 atoms, 8 k-points, spin-polarised, light settings): 4.1 min on 4 vCPUs (AMD EPYC).", "PBEsol+U relaxation (28 atoms, 24 k-points, spin-polarised, 5 steps): 14 s on 16 vCPUs (AMD EPYC).", "PBEsol+U single point with band energies, 2 runs (28 atoms, 120 k-points, spin-polarised): 26 s (bands at 29 k-points) and 52 s (bands at 110 k-points) on 16 vCPUs (AMD EPYC).", "PBEsol+U DFPT permittivity and Born charges with their ground state (28 atoms, 48 k-points, further k-points of its own for the field's response, spin-polarised): 6.5 min on 16 vCPUs (AMD EPYC).", "phonopy, phonon spectrum and thermal properties from given force constants (14 atoms): 7 s on 4 vCPUs (AMD EPYC).", "phonopy, phonon density of states from given force constants (14 atoms): 4 s on 4 vCPUs (AMD EPYC).", "phonopy, phonon dispersion from given force constants (14 atoms): 1 s on 4 vCPUs (AMD EPYC).", "Together these used 45 vCPU-hours."]}}